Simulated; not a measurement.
{"formula": "La5Sn3Br", "space_group": "P6_3/mcm", "property": "phonon-limited electrical resistivity", "method": {"name": "An attempt at harmonic phonons and their coupling to each spin's electrons by linear response in PBEsol, without spin–orbit coupling", "program": "dft", "known_error": "It leaves out magnons and disorder of the spins, and in our tests it gave 0.24 to 0.79 times the measured resistivities of seven magnets that are ordered at 300 K, and Fe's current a polarisation of 21%, against 77% measured in a film (arXiv:2412.20531)."}, "notes": ["It's in PBEsol since we don't run r²SCAN's linear response on magnets.", "The remaining notes are on the crystal's structure and ground state.", "r²SCAN can give a metal moments that are too large, or that the real one lacks, and can choose the wrong order."], "structure": {"cell": {"a": 9.71, "c": 7.042}, "sites": [["La", "4d", "1/3", "2/3", 0], ["La", "6g", 0.2698, 0, 0.25], ["Sn", "6g", 0.6138, 0, 0.25], ["Br", "2b", 0, 0, 0]], "relaxed_in": "r²SCAN", "starting_structure": "a measured one from the Crystallography Open Database"}, "values": {"resistivity_300K_microohm_cm": null}, "ground_state": {"method": "r²SCAN", "program": "dft", "energy_above_hull_meV_per_atom": 0, "magnetic_order": "ferromagnetic"}, "notes_on_the_results": {"notes": ["No value is given. PBEsol loses its moments, so the response would be of another state than the ground state's. Either state may be the real one."]}, "run_times": {"this_property": ["PBEsol single point, 2 runs (18 atoms): 20 s (36 k-points, spin-polarised) and 28 s (200 k-points) on 4 vCPUs.", "PBEsol single point (18 atoms, 200 k-points, spin-polarised): 33 s on 16 vCPUs (Intel Xeon).", "PBEsol relaxation (18 atoms, 96 k-points, spin-polarised, 6 steps): 47 s on 16 vCPUs (Intel Xeon).", "Together these used 25 vCPU-minutes."]}}